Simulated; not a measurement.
{"formula": "Ca6Bi2AsP", "space_group": "P2_1/c", "property": "point defect", "of": {"defect": "Ca vacancy", "site": ["Ca", "4e", 0.3635, 0.1993, 0.0547]}, "method": {"name": "HSE06 supercell at one k-point, with the atoms held where r²SCAN+rVV10 left them after a search in PBEsol, and corrected for its size", "program": "VASP 6.6.1, with our DFT code for the band gap and the permittivities, and pydefect 0.10.1 for the correction", "known_error": "This sort of defect wasn't checked systematically, but donors' levels deeper than 0.1 eV were 0.3 eV from measured ones on average, and anion vacancies' 0.5 eV; it binds localised holes less deeply than our study in r²SCAN, by up to 2 eV in the widest gaps."}, "notes": ["Charges from +4 to −2 were calculated, in a supercell of 60 atoms whose images lie 10.9 Å apart. There, at one mean-value k-point, away from Γ, VASP relaxed 53 defect structures with PBEsol, and then, with r²SCAN+rVV10, the best at each charge that the defect held. A relaxation stops, often at its first step in the second functional, once it is predicted to gain under 4 meV more in the first or 8 meV in the second, and that gain is counted. One that runs out of steps may have up to 50 meV left. The size correction (after Kumagai and Oba) uses a static permittivity of 17 to 25 by axis. Of three sites it is on the one that is lowest at a charge of −2, by 0.07 and 0.08 eV in PBEsol. Its other charges were started only there, and on another site its levels may differ.", "The remaining notes are on the crystal's structure and ground state.", "Without spin–orbit coupling, the gap in r²SCAN+rVV10 of a compound of Pb, Bi or Po can be far wider than the real one, as it is in PbTe and Bi₂Te₃.", "With spin–orbit coupling a gap in r²SCAN+rVV10 is usually too narrow, so it needn't be nearer the real one than the gap without."], "caution": "Some of these results are doubtful; see the notes after them.", "values": {"host_band_gap_eV": 1.37, "stable_charges": [3, 2, -2], "further_charges_may_be_stable": true, "transition_levels": [{"charges": "+3/+2", "above_valence_band_eV": 0.01, "below_conduction_band_eV": 1.36}, {"charges": "+2/-2", "above_valence_band_eV": 0.52, "below_conduction_band_eV": 0.85}]}, "structure": {"cell": {"a": 7.514, "b": 7.875, "c": 13.065, "beta": 125.12}, "sites": [["Ca", "4e", 0.1447, 0.0444, 0.2525], ["Ca", "4e", 0.2504, 0.6944, 0.054], ["Ca", "4e", 0.3635, 0.1993, 0.0547], ["Bi", "4e", 0.2678, 0.0653, 0.7499], ["As", "2a", 0, 0, 0], ["P", "2d", 0.5, 0, 0.5]], "relaxed_in": "r²SCAN+rVV10", "starting_structure": "a calculated one from the Alexandria database"}, "ground_state": {"method": "r²SCAN+rVV10", "program": "our DFT code", "energy_above_hull_meV_per_atom": 6, "magnetic_order": "none"}, "notes_on_the_results": {"notes": ["VASP then ran HSE06 on eight of the defect's structures and on the perfect cell, with the atoms held. Those are the states that were stable in r²SCAN or might become so, and the hybrid hasn't tested any other charge. The valence-band top is the perfect cell's highest level, moved by r²SCAN's step from its k-point to the true top, and the gap of 1.4 eV is HSE06's by our DFT code. These values leave out spin–orbit coupling, which narrows the ground state's gap by 0.28 eV.", "As the Fermi level rises through the gap, the defect's charge goes from +3 to +2, then −2. (+3/+2) lies 0.01 eV above the valence-band top and 1.36 eV below the conduction-band bottom. (+2/−2) lies 0.52 eV above the valence-band top and 0.85 eV below the conduction-band bottom. It takes more than one electron at once (negative U), and there the charge +1 lies 0.49 eV higher, 0 lies 0.07 eV higher and −1 lies 0.10 eV higher.", "Counting from the valence-band top, the study from r²SCAN+rVV10's energies, in the same gap, has (+3/+2) at 0.00 eV; (+2/−1) at 0.41 eV; (−1/−2) at 0.52 eV. That study's energy at a charge of −1 isn't plain r²SCAN's, whose self-interaction tends to spread a carrier. The trapped hole's energy is taken from its orbital, as calculated in the same structure without that carrier.", "At a charge of −2, its nearest P (at first 2.83 Å away) moves about 0.15 Å outwards, its nearest As (at first 2.86 Å away) moves by under 0.05 Å on average, and its nearest Bi (at first 3.22 Å away) moves about 0.1 Å outwards. At a charge of +2, one Bi atom nearby moves 3.5 Å, into the empty site, and then has 1 P at 2.87 Å, 1 As at 3.03 Å and 1 Bi at 3.19 Å. At a charge of +3, with one unpaired electron and 48% of the atoms' spin on one Bi, one Bi atom nearby moves 3.2 Å, into the empty site, and then has 1 P at 2.83 Å, 1 As at 2.95 Å and 1 Bi at 3.13 Å.", "With self-interaction taken out, the study in r²SCAN traps a hole 0.52 eV from the valence-band top, at a charge of −1. Methods can differ by half an eV or more on such a carrier, even on one structure.", "At a charge of +4, +2 and 0 at least one starting structure didn't settle, or rearranged the whole cell, and is left out. At a charge of 0 or above, the vacancy's holes can bond the anions around it in many ways. So further starting structures brought those anions together, or moved one towards the empty site. The most promising new structures, if any, were also relaxed in r²SCAN+rVV10, and count where it finds them clearly lower. A still lower one isn't ruled out. That near the valence-band top, and at so high a charge, (+3/+2) may not lie in the gap at all, given the error of the correction for the cell's size.", "At a charge of +2 and +3 it has in effect become Bi on Ca's site beside a vacancy of Bi. No barrier to that change was calculated, so a plain vacancy may persist, with other levels. Only the nearest neighbours are listed, so longer bonds may be left out."]}, "run_times": {"this_property": ["Our DFT code, r²SCAN single point (20 atoms, 18 k-points): 19 s on 4 vCPUs (AMD EPYC).", "Our DFT code, r²SCAN single point (20 atoms, 72 k-points): 20 s on 16 vCPUs (AMD EPYC).", "Our DFT code, r²SCAN single point with band energies (20 atoms, 18 k-points, bands at 53 k-points): 23 s on 16 vCPUs (AMD EPYC).", "Our DFT code, r²SCAN single point with band energies (20 atoms, 18 k-points, bands at 5 k-points): 26 s on 4 vCPUs (AMD EPYC).", "Our DFT code, HSE06 single point (20 atoms, 24 k-points): 3.4 min on 32 vCPUs (Intel Xeon).", "Our DFT code, r²SCAN single point with band energies (20 atoms, 36 k-points, bands at 4 k-points): 7 s on 16 vCPUs (AMD EPYC).", "Our DFT code, r²SCAN DFPT Γ-point phonons, permittivity and Born charges with their ground state (20 atoms, 36 k-points, further k-points of its own for the field's response): 4.8 min on 16 vCPUs (Intel Xeon).", "pydefect, finite-size charge corrections, 64 runs: 1 to 7 s each on 4 vCPUs, summing to 2.8 min.", "Its runs, timed or not, include those on the perfect crystal, and the semilocal search for the defect's structures."]}}